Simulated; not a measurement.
{"formula": "Cs4HBr2F", "space_group": "P2/m", "property": "effective masses", "method": {"name": "r²SCAN+rVV10 without spin–orbit coupling or phonons, as the bare bands' conductivity masses, averaged over each edge's carriers at 300 K", "program": "The DFT code and BoltzTraP2 26.3.1", "known_error": "We have no test on bands as narrow as its holes', whose masses depend strongly on the functional, and whose real carriers often hop as small polarons, while in our tests the electrons' masses of 12 semiconductors were 8% off HSE06's."}, "notes": ["A carrier's mass is the harmonic mean over directions.", "The distance to the next band is the least at one k-point, among the states within 0.1 eV of the edge.", "A density-of-states mass gives the effective density of states at 300 K, and can lie under the conductivity mass where a band isn't parabolic.", "Coordinates of k are in the reciprocal axes of the conventional cell.", "The remaining notes are on the crystal's structure and ground state.", "The gap in r²SCAN+rVV10 is typically 20 to 30% too narrow, by our tests."], "structure": {"cell": {"a": 8.052, "b": 4.647, "c": 8.26, "beta": 108.9}, "sites": [["Cs", "2m", 0.2728, 0, 0.797], ["Cs", "2n", 0.2437, 0.5, 0.2041], ["H", "1a", 0, 0, 0], ["Br", "1f", 0, 0.5, 0.5], ["Br", "1g", 0.5, 0, 0.5], ["F", "1e", 0.5, 0.5, 0]], "relaxed_in": "r²SCAN+rVV10", "starting_structure": "a calculated one from the Alexandria database"}, "values": {"electron_mass_mₑ": 0.67, "electron_masses_by_direction_mₑ": {"along b": 0.56, "at 13° from [101]": 0.61, "at 12° from [10−1]": 0.97}, "electron_density_of_states_mass_mₑ": 0.67, "effective_density_of_conduction_states_at_300_K_per_cm3": 1.4e+19, "conduction_bottom_at": "zone-boundary point k = (0, 0, 0.5)", "distance_to_the_next_conduction_band_eV": 0.38, "hole_mass_mₑ": 5.8, "hole_masses_by_direction_mₑ": {"along b": 4.8, "at 10° from c": 5.5, "at 10° from the normal to the bc plane": 7.9}, "hole_density_of_states_mass_mₑ": 5.0, "effective_density_of_valence_states_at_300_K_per_cm3": 2.8e+20, "valence_top_at": "zone-boundary point k = (0.5, 0.5, 0)", "distance_to_the_next_valence_band_eV": 1.44}, "ground_state": {"method": "r²SCAN+rVV10", "program": "dft", "energy_above_hull_meV_per_atom": 52, "magnetic_order": "none"}, "run_times": {"this_property": ["r²SCAN+rVV10 single point with band energies, 5 runs (8 atoms, 32 k-points): from 6 s (bands at 210 k-points) to 21 s (bands at 320 k-points) on 16 vCPUs, summing to 61 s.", "BoltzTraP2, band interpolation and Boltzmann transport (8 atoms, 3 bands, 530 irreducible k-points): 3 s on 4 vCPUs (AMD EPYC).", "Together these used 16 vCPU-minutes."]}}